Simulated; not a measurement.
{"formula": "Y4Mg3Ru", "space_group": "P4/mmm", "property": "a calculation that gave no result", "of": {"calculation": "the spins' linear response", "settings": {"transition": "Curie", "functional": "r2SCAN"}}, "method": {"name": "the spins' linear response, for the crystal as relaxed in r²SCAN", "program": "dft"}, "caution": "The crystal's structure or ground state is in some doubt; see the notes after the results.", "structure": {"cell": {"a": 3.537, "c": 16.414}, "sites": [["Y", "2g", 0, 0, 0.1312], ["Y", "2g", 0, 0, 0.4021], ["Mg", "1c", 0.5, 0.5, 0], ["Mg", "2h", 0.5, 0.5, 0.2621], ["Ru", "1d", 0.5, 0.5, 0.5]], "relaxed_in": "r²SCAN", "starting_structure": "a calculated one from the Alexandria database"}, "ground_state": {"method": "r²SCAN", "program": "dft", "energy_above_hull_meV_per_atom": 21, "magnetic_order": "ferromagnetic", "kind_of_order_is_decided_in_this_method": false}, "notes_on_the_results": {"notes": ["The calculation in r²SCAN gave no ordering temperature. In this calculation the moments die, so there is nothing to couple.", "The remaining notes are on the crystal's structure and ground state.", "The magnetic order is undecided, since the lowest states are too close to rank with confidence. DFT often gives a metal weak moments that the real one lacks, so this one's may not be real."]}, "run_times": {"this_calculation": ["r²SCAN single point (8 atoms, 72 k-points, spin-polarised, light settings): 13 s on 4 vCPUs (AMD EPYC)."]}}